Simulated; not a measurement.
{"formula": "Mg5CoO6", "space_group": "C2/m", "property": "electric field gradients and quadrupole couplings", "method": {"name": "r²SCAN+U (U = 2.3 eV on Co)", "program": "dft", "known_error": "In our tests on 74 crystals, none a known magnet or with a U, 83 quadrupole couplings lay typically 10% from the measured ones, but small ones can be far off, and in four salts with nearly degenerate d orbitals Fe's Mössbauer splittings were mostly 1.6 to 3 times too large."}, "notes": ["The gradients are for atoms at rest. Vzz is the tensor's principal value of largest size. A coupling is the size of eQVzz/h, for the isotope's tabulated quadrupole moment Q (Stone, IAEA, INDC(NDS)-0833, 2021). A site's number counts its element's sites in the structure's order.", "The gradients are those of the magnetic state, whose order, uneven filling of the orbitals or slight distortion can give a site a gradient or an asymmetry that the structure's symmetry forbids. Where it makes a site's atoms differ, the largest is given. An NQR line leaves out the hyperfine field of that order, which would split it.", "The remaining notes are on the crystal's structure and ground state.", "In our tests on oxides, the gap in r²SCAN with a U missed measured ones by 0.5 eV on average, and was about as often too wide as too narrow.", "r²SCAN+U can choose the wrong magnetic order, or give one to a crystal that really has none."], "caution": "Some of these results are doubtful; see the notes after them.", "structure": {"cell": {"a": 5.159, "b": 8.944, "c": 5.165, "beta": 109.53}, "sites": [["Mg", "2a", 0, 0, 0], ["Mg", "4g", 0, 0.3346, 0], ["Mg", "4h", 0, 0.1674, 0.5], ["Co", "2d", 0, 0.5, 0.5], ["O", "4i", 0.2467, 0, 0.7537], ["O", "8j", 0.2473, 0.1688, 0.2478]], "relaxed_in": "r²SCAN+U (U = 2.3 eV on Co)", "starting_structure": "a calculated one from the Alexandria database"}, "values": {"sites": {"Mg1": {"Vzz_1e21_V_per_m2": -0.27, "asymmetry": 0.88, "isotope": "25Mg", "quadrupole_coupling_size_MHz": 1.32, "highest_NQR_line_MHz": 0.357}, "Mg2": {"Vzz_1e21_V_per_m2": 0.15, "asymmetry": 0.24, "isotope": "25Mg", "quadrupole_coupling_size_MHz": 0.724, "highest_NQR_line_MHz": 0.215}, "Mg3": {"Vzz_1e21_V_per_m2": -0.109, "asymmetry": 0.08, "isotope": "25Mg", "quadrupole_coupling_size_MHz": 0.525, "highest_NQR_line_MHz": 0.157}, "Co": {"Vzz_1e21_V_per_m2": 10.6, "asymmetry": 0.07, "Vzz_axis": "at 55° to its shortest bond (to O)", "isotope": "59Co", "quadrupole_coupling_size_MHz": 108, "highest_NQR_line_MHz": 23.1}, "O1": {"Vzz_1e21_V_per_m2": 1.72, "asymmetry": 0.45, "isotope": "17O", "quadrupole_coupling_size_MHz": 1.06, "highest_NQR_line_MHz": 0.307}, "O2": {"Vzz_1e21_V_per_m2": 1.8, "asymmetry": 0.25, "isotope": "17O", "quadrupole_coupling_size_MHz": 1.11, "highest_NQR_line_MHz": 0.33}}}, "ground_state": {"method": "r²SCAN+U", "program": "dft", "energy_above_hull_meV_per_atom": 2, "magnetic_order": "antiferromagnetic"}, "notes_on_the_results": {"notes": ["By Löwdin's projections, Co's d orbitals hold 7.28 electrons, and dxy + dx²−y² − (dxz + dyz)/2 − dz² is +0.41, with z along the axis of Vzz. These counts move charge from anions to cations, so they compare only between sites with like neighbours, and to about 0.03 electron. A positive imbalance makes Vzz more positive, but uneven p orbitals, which aren't counted, often outweigh it.", "Where the asymmetry is near 1, Vzz's sign and axis say little.", "The remaining notes are on the crystal's structure and ground state.", "The electrons with a U may settle in several states, and this is the lowest that a search found in this cell."]}, "run_times": {"this_property": ["r²SCAN+U single point with electric field gradients (24 atoms, 196 k-points, spin-polarised): 22 s on 16 vCPUs (AMD EPYC).", "r²SCAN+U single point (24 atoms, 196 k-points, spin-polarised): 44 s on 16 vCPUs (AMD EPYC).", "Together these used 18 vCPU-minutes."]}}